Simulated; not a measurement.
{"kind": "the pinning of a ferroelectric domain wall by a point defect", "material": "PbTiO₃", "phase": "the tetragonal perovskite (P4mm), whose non-polar parent is cubic", "condition": "on its own relaxed lattice", "wall": "head-to-tail 90° wall on (101)", "defect": "N in place of O, with a charge of −1", "site": "at (0.5, 0.5, 0) of the non-polar parent's cell", "method": "Plane-wave PAW DFT at 0 K, with no applied field and no zero-point energy, in our DFT code, whose builds are named with the runs below. The main method is r²SCAN+rVV10, on whose forces the structures were relaxed. The periodic cell has 260 sites and two walls, and is 37 Å long. Its vectors are held at the clean cell's for each place. The defect repeats every 9.6 Å along the wall, one to 89 Å², and every energy is for that area. A uniform background balances its charge, with no correction. Its images make a charged sheet, whose field can attract a wall that is more polarisable than a domain. One wall was put at 7 places, 1.4 Å apart. At each, the defect began on its own site, wherever the switching had carried that, and its diffusion wasn't searched. Deep in a domain the defect lies 11.3 Å or more from either wall. Each time DFT relaxed it, the learned potential PET-MAD then relaxed 11 shaken copies, and DFT tried the lowest other forms that it found, and those from the wall's other places, if any. These walls slide easily, so each was held in place by one weighted sum of the polar shifts about it, with steps that PET-MAD proposed, and the barriers are read from those seven energies, which makes them lower bounds. At the lowest place the wall was then let go. The values in r²SCAN, PBEsol, LDA and HSE06 are single points on the main method's structures, which tend to agree better than separate relaxations would. In one test such points' barriers in the LDA and HSE06 changed by 15 mJ/m² with the cell's length, which is more than this wall's whole barrier, so those aren't given. Our DFT code's energies are on a shifted 2×2×1 k-mesh, at a cutoff of 540 eV (510 in HSE06). Its search for lower electronic states was on for each of those points, which were closed shells, without spin.", "numerical_checks": "For 55 cases in AlN, GaN and ZnO, a cell of 1.5 or 2 times the area, with longer columns, changed 54 bindings by 0.012 eV on average (7% of their mean size, and 0.15 eV at most, though some under 0.04 eV rose by half or more), and one by 0.22 eV, or 46% (GaN's N vacancy with a charge of +3, which took another form in the wider cell). But the barrier through the defect, less the clean wall's, fell in 46 of the 47 that have one, on average by about 100% of its mean size, and in nine enough to change its sign. For three defects in PbTiO₃, at 2.25 times the area, those two changes were 27% and 87%. For six at HfO₂'s Pbca wall, at twice the area, they were 7% and 104%, and for a charged vacancy the second changed sign. At another of HfO₂'s (010) walls three bindings fell by 8 to 38%, most for a charged vacancy that had held the wall partway through a step. So barriers, and such bindings, hold only for the cell that is named. Other walls of fluorites, and the niobates, hadn't been compared so. In 16 cases VASP's bindings on the same structures differed by 4% on average. Three times as many shaken copies changed none of 15 defects in AlN, HfO₂ and PbTiO₃ by over 1 meV, but shakes can miss a lower form altogether. Only fluorites can have had such starts, and the method says if they did. ", "series": ["The head-to-tail 90° wall on (101), in PbTiO₃, on its own relaxed lattice, with a defect at (0.5, 0.5, 0) of the non-polar parent's cell, in a supercell of 260 sites, changing the defect"], "lab_check": "No measured barrier or binding energy was found, nor any directly measured wall energy, so those are unchecked. The check on walls' widths was missed. In the main method PbTiO₃'s 90° wall has a width 2ξ of 3.5 Å, against 10 to 15 Å imaged at room temperature (65 to 77% less), and its energy of 70 mJ/m² is 40% above an estimate from those images (both as quoted in arXiv:cond-mat/0109257). Its 180° wall on SrTiO₃'s lattice goes from −90% to +90% in 1.4 cells, against 2 to 3 (arXiv:2209.01912). BaTiO₃'s 90° wall couldn't be compared, since its unstrained tetragonal phase is unstable at 0 K. PbTiO₃'s c/a is 1.086 in the main method and 1.167 in plain r²SCAN, against 1.064 at room temperature (2 and 10% more; doi:10.1107/S2052520616005114). Fe paired with an oxygen vacancy pins walls more than Nb does, as the hardening of PZT suggests (PMC5458888).", "doubts": ["Some of these results are doubtful; see the notes after them."], "frame": "The wall lies in the xy plane, with the domain A above it and B below, and a step moves it upwards, so that B grows. From the non-polar parent, A's cations are shifted against its anions towards +x, and B's towards −x, and at a 90° wall both towards +z as well. A row is a line of atoms along x.", "meanings": "The binding energy is how far the lowest of the wall's places lies below the defect deep in the domain that it prefers. It's about zero or negative for a defect that repels the wall. The highest climb is the largest rise from any place to a later one as the wall passes, where steps beyond those calculated are taken to have the clean barrier.", "binding_energy_eV": {"r²SCAN+rVV10": 0.009, "r²SCAN": 0.009, "PBEsol": 0.006, "LDA": -0.003, "HSE06": 0.039}, "energy_deep_in_B_less_that_deep_in_A_eV": {"r²SCAN+rVV10": -0.046, "r²SCAN": -0.049, "PBEsol": -0.048, "LDA": -0.065, "HSE06": -0.027}, "clean_wall's_barrier_eV": {"r²SCAN+rVV10": 0.043, "r²SCAN": 0.047, "PBEsol": 0.047}, "highest_climb_to_pass_the_defect_upwards_and_downwards_eV": {"r²SCAN+rVV10": [0.111, 0.102], "r²SCAN": [0.118, 0.109], "PBEsol": [0.102, 0.101]}, "as_the_wall_passes": {"states": ["defect deep in A", "wall 2.8 Å below the defect", "wall 1.5 Å below the defect", "wall 0.0 Å below the defect", "wall 1.3 Å above the defect", "wall 2.8 Å above the defect", "wall 4.1 Å above the defect", "wall 5.6 Å above the defect", "defect deep in B"], "energies_eV": {"r²SCAN+rVV10": [0.0, -0.055, -0.006, 0.022, 0.056, 0.004, 0.052, -0.008, -0.046], "r²SCAN": [0.0, -0.058, -0.006, 0.022, 0.06, 0.007, 0.055, -0.01, -0.049], "PBEsol": [0.0, -0.054, -0.01, 0.007, 0.044, 0.048, -0.014, -0.048], "LDA": [0.0, -0.062, 0.012, 0.01, -0.032, -0.065], "HSE06": [0.0, -0.066, 0.032, 0.05, 0.009, -0.027]}}, "in_r²SCAN+rVV10": {"clean_wall_energy_mJ_per_m2": 69, "single_domain": {"lattice_Å": {"a": 3.875, "c": 4.21}, "change_of_polarisation_as_the_wall_passes_by_Berry_phases_µC_per_cm2": 142.2}, "deep_in_A": {"N in place of O": {"distances_to_the_nearest_counter_ions_Å": [1.78, 2.34, 2.65, 2.65, 2.71, 2.71], "Bader_charge": -1.46}, "furthest_move_of_a_host_atom": "Pb, by 0.11 Å"}, "deep_in_B": {"N in place of O": {"distances_to_the_nearest_counter_ions_Å": [1.92, 1.94, 2.44, 2.44, 3.22, 3.22], "Bader_charge": -1.5}, "furthest_move_of_a_host_atom": "Pb, by 0.10 Å"}, "at_the_lowest_of_the_wall's_places": {"N in place of O": {"distances_to_the_nearest_counter_ions_Å": [1.79, 2.34, 2.62, 2.62, 2.72, 2.72], "Bader_charge": -1.47}, "furthest_move_of_a_host_atom": "Pb, by 0.11 Å"}}, "from_the_last_filled_level_to_the_first_empty_one_on_the_k-mesh_deep_in_A_deep_in_B_and_at_the_lowest_place_eV": {"r²SCAN+rVV10": [2.07, 2.18, 2.15], "HSE06": [2.94, 3.06, 3.03], "with_the_walls_and_no_defect": {"r²SCAN+rVV10": 2.36, "HSE06": 3.27}}, "structure_in_r²SCAN+rVV10": {"about": "The atoms within 3.9 Å of the defect at the lowest of the wall's places, in Å from it.", "atoms": ["N 0.000 0.000 0.000", "Ti -1.331 0.000 -1.198", "Ti 1.701 0.000 1.605", "Pb 1.471 1.876 -1.079", "Pb 1.472 -1.876 -1.080", "Pb -1.007 -1.889 1.678", "Pb -1.007 1.890 1.679", "O 1.501 1.954 1.389", "O 1.501 -1.954 1.389", "O 2.836 0.000 -0.041", "O 0.179 0.000 2.840", "O -0.136 -0.001 -2.893", "O -1.589 1.950 -1.517", "O -1.590 -1.950 -1.517", "O -2.949 0.000 -0.054", "O -0.069 3.846 -0.050", "O -0.069 -3.847 -0.050", "O -2.687 0.000 2.793"]}, "notes_on_the_results": {"doubts": ["The potential steps by 0.14 V at the wall, and the periodic cell distorts that, which can move this charged defect's energies by about 0.07 eV."]}, "run_times": ["r²SCAN+rVV10 relaxation of the unit cell in our DFT code, with starts or steps proposed by the learned potential PET-MAD, and its Berry phases (5 atoms): 31 s on 8 vCPUs (AMD EPYC).", "r²SCAN+rVV10 relaxations and elastic bands of a clean wall in our DFT code, with starts or steps proposed by the learned potential PET-MAD (65 atoms): 1,743 s on 8 vCPUs (AMD EPYC).", "r²SCAN+rVV10 single points in our DFT code, with a search for lower electronic states (65 atoms): 338 s on 8 vCPUs (AMD EPYC).", "r²SCAN+rVV10 relaxations of the clean wall in the defect's cell, in our DFT code, with starts or steps proposed by the learned potential PET-MAD (260 atoms): 1,475 s on 32 vCPUs (AMD EPYC).", "r²SCAN+rVV10 relaxations of the defect with the wall at one place, in our DFT code, with starts or steps proposed by the learned potential PET-MAD, 10 runs (260 atoms): 182 to 2,139 s each on 16 vCPUs (AMD EPYC, AMD EPYC 9755, Intel Xeon, Intel Xeon 6975P-C).", "r²SCAN+rVV10 relaxations in our DFT code, where the defect's forms at the wall's places differed, from each other's: 8 s on 16 vCPUs (AMD EPYC).", "r²SCAN+rVV10 single points in our DFT code, with a search for lower electronic states, 2 runs (260 atoms): 1,454 to 5,750 s each on 16 vCPUs (AMD EPYC, Intel Xeon).", "r²SCAN single points in our DFT code, with a search for lower electronic states, 2 runs (260 atoms): 1,357 to 5,438 s each on 16 vCPUs (AMD EPYC, Intel Xeon).", "PBEsol single points in our DFT code, with a search for lower electronic states, 2 runs (260 atoms): 357 to 2,082 s each on 16 vCPUs (AMD EPYC, Intel Xeon).", "LDA single points in our DFT code, with a search for lower electronic states, 2 runs (260 atoms): 306 to 1,441 s each on 16 vCPUs (AMD EPYC, Intel Xeon).", "HSE06 single points in our DFT code, with a search for lower electronic states (260 atoms): 188 s on one H200.", "HSE06 single points in our DFT code, with a search for lower electronic states (260 atoms): 380 s on one H100."]}